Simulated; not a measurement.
{"formula": "C6H11Cl5OZr", "space_group": "P-1", "property": "refractive index and optical absorption", "method": {"name": "r²SCAN+rVV10 by independent particles, moved to HSE06's gap, without excitons, local fields, phonons or spin–orbit coupling", "program": "dft", "known_error": "In our tests on three crystals of molecules or rare-gas atoms the refractive index was 6 to 9% too high, partly because their relaxed cells are denser than the measured ones."}, "notes": ["The onsets rest on HSE06's gap, which is too narrow in such crystals, and leave out excitons, which lower a real edge and so take back much of that error, or reverse it. In our two tests, that gap lay 0.3 and 0.4 eV above the measured edge of absorption.", "Coordinates of k are in the reciprocal axes of the conventional cell.", "The remaining notes are on the crystal's structure and ground state.", "In a crystal of molecules, the gap in r²SCAN+rVV10 was typically 35 to 45% narrower than by G₀W₀ in our tests."], "values": {"refractive_index_at_long_wavelengths": 1.73, "electronic_permittivity": 2.98, "refractive_index_at_589_nm": 1.76, "refractive_index_at_589_nm_by_polarisation": {"at 46° from a": 1.72, "at 27° from c": 1.76, "at 41° from b": 1.8}, "birefringence_at_long_wavelengths": 0.078, "birefringence_at_589_nm": 0.087, "abbe_number": 30, "onset_of_direct_absorption_at_1_per_μm_eV": 4.86, "onset_above_band_gap_eV": 0.11, "onset_of_direct_absorption_at_10_per_μm_eV": 5.05, "direct_absorption_at_589_nm_per_μm": 0, "efficiency_of_an_ideal_solar_cell_0.5_μm_thick_by_direct_absorption_percent": 0.0}, "structure": {"cell": {"a": 6.339, "b": 8.765, "c": 12.04, "alpha": 76.66, "beta": 86.94, "gamma": 77.48}, "sites": [["Zr", "2i", 0.1299, 0.3853, 0.1509], ["H", "2i", 0.0854, 0.4059, 0.5859], ["H", "2i", 0.1152, 0.1075, 0.6149], ["H", "2i", 0.2826, 0.404, 0.4773], ["H", "2i", 0.3078, 0.1037, 0.5044], ["H", "2i", 0.2877, 0.9147, 0.3588], ["H", "2i", 0.316, 0.4854, 0.5953], ["H", "2i", 0.309, 0.7046, 0.3807], ["H", "2i", 0.3696, 0.9745, 0.6405], ["H", "2i", 0.3606, 0.7882, 0.4944], ["H", "2i", 0.435, 0.0787, 0.8036], ["H", "2i", 0.4727, 0.2797, 0.7853], ["C", "2i", 0.1542, 0.2593, 0.8059], ["C", "2i", 0.2591, 0.3898, 0.5693], ["C", "2i", 0.2877, 0.0946, 0.5962], ["C", "2i", 0.3728, 0.2041, 0.7631], ["C", "2i", 0.3812, 0.2239, 0.6297], ["C", "2i", 0.3791, 0.7973, 0.4025], ["O", "2i", 0.0802, 0.3986, 0.8093], ["Cl", "2i", 0.0074, 0.8809, 0.1529], ["Cl", "2i", 0.0158, 0.7742, 0.691], ["Cl", "2i", 0.2008, 0.5993, 0.9715], ["Cl", "2i", 0.3386, 0.1793, 0.0673], ["Cl", "2i", 0.4116, 0.4351, 0.2503]], "relaxed_in": "r²SCAN+rVV10", "starting_structure": "a measured one from the Crystallography Open Database"}, "ground_state": {"method": "r²SCAN+rVV10", "program": "dft", "energy_above_hull_meV_per_atom": 69, "magnetic_order": "none"}, "notes_on_the_results": {"notes": ["Every transition is moved up by 0.96 eV, which makes the least direct gap 4.80 eV, as in HSE06. The band gap in HSE06 is 4.74 eV, and without phonons nothing is absorbed between the two.", "The transition across r²SCAN+rVV10's least direct gap, at a point near k = (−0.39, 0.34, 0.53), is forbidden or nearly so: its Kane energy 2|p|²/m is under 0.01 eV. The first transition at that point whose mean Kane energy is 1 eV or more lies 0.71 eV higher.", "The polarisations' onsets lie close together: their spread, from where one reaches 1 per μm to where all do, is 0.08 eV.", "Up to 12 eV, the mean ε₂, smoothed by 0.1 eV, has peaks of 3.4 at 5.9 eV, 1.2 at 7.5 eV and 2.4 at 8.5 eV."]}, "run_times": {"this_property": ["HSE06 single point with band energies (48 atoms, 12 k-points, bands at 9 k-points): 56 s on 32 vCPUs (Intel Xeon).", "r²SCAN+rVV10 single point with independent-particle optics (48 atoms, 32 k-points, 236 bands, k·p interpolation between the k-points): 26 s on 16 vCPUs (AMD EPYC).", "r²SCAN+rVV10 single point with independent-particle optics (48 atoms, 32 k-points, 1 k-point for the optics, 91 empty bands): 34 s on 16 vCPUs (Intel Xeon).", "Together these used 46 vCPU-minutes."]}}